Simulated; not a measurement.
{"formula": "As", "space_group": "R-3m", "property": "the elastic constants, and the bulk, shear and Young's moduli", "method": {"name": "small strains, starting from the crystal as relaxed in vdW-DF-cx", "program": "VASP 6.6.1", "run_in": "vdW-DF-cx", "as_run": ["VASP strained the relaxed crystal, in vdW-DF-cx."], "by_quantity": ["bulk modulus: vdW-DF-cx, Hill's mean"], "in_general": "The cell is strained slightly along each independent direction, its atoms are relaxed, and the elastic constants are read from the stresses, in the ground state's own method and magnetic order. The moduli are Hill's means for a dense polycrystal at 0 K. They say how a perfect crystal gives at first, and nothing of when it yields or breaks. Our DFT code, VASP or ABINIT gives the forces and stresses, and our own scripts fit the constants to them. Outside our DFT code they also relax the atoms, and they correct VASP's stress for its cutoff."}, "notes": ["VASP strained the relaxed crystal, in vdW-DF-cx."], "caution": "Some of these results are doubtful; see the notes after them.", "values": {"bulk_modulus_in_GPa": 54, "shear_modulus_in_GPa": 39, "Young's_modulus_in_GPa": 94}, "structure": {"cell": {"a": 3.787, "c": 10.237}, "sites": [["As", "6c", 0, 0, 0.2295]], "relaxed_in": "vdW-DF-cx", "starting_structure": "a measured one from the Crystallography Open Database"}, "notes_on_the_results": {"notes": ["Elastic constants in GPa (atoms relaxed under strains of about 2%, x along a and y in the plane of a and b): C₁₁ = 144, C₁₂ = 42.7, C₁₃ = 30.5, C₃₃ = 54.0, C₄₄ = 50.9, C₁₄ = −28.8.", "A polycrystal, by Hill's mean: bulk modulus 54.4 GPa, shear modulus 38.8 GPa, Young's modulus 94.0 GPa, Poisson's ratio 0.21. The crystal is so anisotropic that the mean is only a rough guide, since Reuss's and Voigt's bounds put the shear modulus between 31.2 and 46.5 GPa."]}, "run_times": {"this_calculation": ["The learned potential PET-OMat, finite-difference Hessian to precondition DFT's relaxation, 4 runs (2 atoms): 10 to 11 s each on 4 vCPUs (AMD EPYC), summing to 41 s.", "VASP, vdW-DF-cx relaxation in a fixed cell for the elastic constants, 4 runs (2 atoms, 22×22×22 k-mesh): from 8.0 min (3 steps) to 12 min (4 steps) on 16 vCPUs, summing to 37 min.", "Together these used 10 vCPU-hours."]}}